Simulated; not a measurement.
{"formula": "Mn3Sn2V(PO4)6", "space_group": "R3", "property": "effective masses", "method": {"name": "r²SCAN+U without spin–orbit coupling or phonons, as the bare bands' conductivity masses, averaged over each edge's carriers at 300 K", "program": "The DFT code and BoltzTraP2 26.3.1"}, "notes": ["A carrier's mass is the harmonic mean over directions.", "The distance to the next band is the least at one k-point, among the states within 0.1 eV of the edge.", "A density-of-states mass is that of one band with both spins which would hold as many carriers.", "The moments are held in their order, which a real crystal may have lost at 300 K. Another order, even of nearly the same energy, can halve or double a heavy mass.", "Values are capped at 50 mₑ. A heavier mass is only rough, and the interpolation's noise can make it far too light.", "These masses can depend strongly on the U, and with the same U two codes differed by a quarter in one of our tests. Real carriers in such a crystal may hop as small polarons, which are left out.", "Coordinates of k are in the reciprocal axes of the conventional cell.", "The remaining notes are on the crystal's structure and ground state.", "In our tests on oxides, the gap in r²SCAN with a U missed measured ones by 0.5 eV on average, and was about as often too wide as too narrow.", "r²SCAN+U can choose the wrong magnetic order, or give one to a crystal that really has none."], "caution": "Some of these results are doubtful; see the notes after them.", "values": {"electron_mass_mₑ": "over 50", "electron_masses_by_direction_mₑ": {"in the ab plane": "over 50", "along c": "over 50"}, "electron_density_of_states_mass_mₑ": 16, "effective_density_of_conduction_states_at_300_K_per_cm3": 1.7e+21, "conduction_bottom_at": "zone-boundary point k = (0.5, 0, 0.5)", "distance_to_the_next_conduction_band_of_its_spin_eV": 0.0, "distance_to_the_conduction_bottom_of_the_other_spin_eV": 0.85, "hole_mass_mₑ": 12, "hole_masses_by_direction_mₑ": {"in the ab plane": 21, "along c": 6.3}, "hole_density_of_states_mass_mₑ": 4.2, "effective_density_of_valence_states_at_300_K_per_cm3": 2.2e+20, "valence_top_at": "zone-boundary point k = (0, 0, 1.5)", "distance_to_the_next_valence_band_of_its_spin_eV": 0.21, "distance_to_the_valence_top_of_the_other_spin_eV": 0.77}, "structure": {"cell": {"a": 8.516, "c": 21.74}, "sites": [["Mn", "3a", 0, 0, 0], ["Mn", "3a", 0, 0, 0.1999], ["Mn", "3a", 0, 0, 0.5042], ["Sn", "3a", 0, 0, 0.3509], ["Sn", "3a", 0, 0, 0.85], ["V", "3a", 0, 0, 0.7037], ["P", "9b", 0.0028, 0.7084, 0.0965], ["P", "9b", 0.0337, 0.3686, 0.274], ["O", "9b", 0.0177, 0.2306, 0.5455], ["O", "9b", 0.0254, 0.1877, 0.9445], ["O", "9b", 0.0239, 0.1957, 0.6607], ["O", "9b", 0.0509, 0.1962, 0.2844], ["O", "9b", 0.1131, 0.6665, 0.8258], ["O", "9b", 0.1734, 0.7043, 0.711], ["O", "9b", 0.1621, 0.6831, 0.4277], ["O", "9b", 0.1897, 0.7216, 0.0831]], "relaxed_in": "r²SCAN+U (U = 1.7 eV on Mn and 1 eV on V)", "starting_structure": "a calculated one from the Alexandria database"}, "ground_state": {"method": "r²SCAN+U", "program": "dft", "energy_above_hull_meV_per_atom": 114, "magnetic_order": "ferromagnetic", "kind_of_order_is_decided_in_this_method": false}, "notes_on_the_results": {"notes": ["Electrons, whose edge lies at the zone-boundary point k = (0.5, 0, 0.5): 53 mₑ in the ab plane and 330 along c, with a harmonic mean of 73. Their density-of-states mass, that of one band with both spins which would hold as many carriers as all their valleys do, is 16.4 mₑ. At the edge's own wavevector, the next band of its spin lies 0.10 eV higher. Among the states within 0.1 eV of the edge, that vertical distance falls to zero. The other spin's edge lies about 0.85 eV higher.", "HSE06 puts the conduction bottom at zone-boundary point k = (0, 0.5, 1), so the electrons' masses may differ from these.", "HSE06 puts the valence top at zone-boundary point k = (0, 0.5, 1), so the holes' masses may differ from these.", "The gap of these bands, 1.02 eV, is well under HSE06's, 2.28, but HSE06 can overstate the gaps of such compounds, so either may be the nearer.", "The remaining notes are on the crystal's structure and ground state.", "The magnetic order is undecided, since the lowest states are too close to rank with confidence.", "The gap depends on the order: in r²SCAN+U and on the same k-points, another state, with opposed spins and no net moment, has a gap that is 0.09 eV wider."], "on_the_method": {"known_error": "We have no test on magnets or on bands as narrow as its electrons' and holes', whose masses depend strongly on the functional and the U, and whose real carriers often hop as small polarons."}}, "run_times": {"this_property": ["r²SCAN+U single point with band energies, 5 runs (36 atoms, 98 k-points, spin-polarised): from 24 s (bands at 1 k-point) to 8.1 min (bands at 320 k-points) on 16 vCPUs, summing to 19 min.", "BoltzTraP2, band interpolation and Boltzmann transport (36 atoms, 7 bands, 112 irreducible k-points): 2 s on 4 vCPUs (AMD EPYC).", "Together these used 5.0 vCPU-hours."]}}